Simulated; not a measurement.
{"formula": "Na2SrGeS4", "space_group": "R3c", "property": "relaxed structure and ground state", "method": {"name": "rVV10", "program": "VASP 6.6.1", "in_general": "The crystal is relaxed with density functional theory in VASP, a plane-wave PAW code, using rVV10, a nonlocal van der Waals functional, with spin. DFT starts from a learned potential's guess (PET-MAD or PET-OMat) where that lies near the starting structure, and from the starting structure too where the guess goes far. A few collinear magnetic orders are tried wherever a moment survives, and the relaxation keeps the starting symmetry unless such an order lowers it. All this is at 0 K, for perfectly ordered crystals, without zero-point energy, spin–orbit coupling or a Hubbard U. VASP gives the energies, forces and stresses, and our own optimiser moves the atoms and the cell, with the stress corrected for the finite cutoff."}, "values": {"volume_Å3_per_atom": 23.53, "density_g_per_cm3": 2.95, "formation_energy_eV_per_atom": -1.256, "band_gap_eV": 2.29, "least_direct_gap_eV": 2.29, "magnetic_order": "none"}, "structure": {"cell": {"a": 23.657, "c": 6.991}, "sites": [["Na", "18b", 0.0061, 0.4641, 0], ["Na", "18b", 0.0679, 0.3574, 0.8139], ["Sr", "18b", 0.1446, 0.0093, 0.2737], ["Ge", "18b", 0.0003, 0.1902, 0.7757], ["S", "18b", 0.0023, 0.2545, 0.5292], ["S", "18b", 0.0077, 0.1035, 0.6773], ["S", "18b", 0.0763, 0.253, 0.9918], ["S", "18b", 0.1861, 0.4259, 0.6125]], "relaxed_in": "rVV10", "starting_structure": "a measured one from the Crystallography Open Database", "before_relaxation": {"space_group": "R3c", "cell": {"a": 23.543, "c": 6.946}, "sites": [["Na", "18b", 0.0043, 0.465, 0], ["Na", "18b", 0.0636, 0.3544, 0.8247], ["Sr", "18b", 0.1475, 0.0087, 0.2852], ["Ge", "18b", 0.0008, 0.1892, 0.7867], ["S", "18b", 0.0023, 0.2504, 0.5418], ["S", "18b", 0.0067, 0.1022, 0.6912], ["S", "18b", 0.0779, 0.2486, 0.9951], ["S", "18b", 0.1849, 0.4273, 0.6203]]}}, "measured": ["Measured at an unlisted temperature: a = 23.543 Å and c = 6.946 Å (Wu et al., Chemical Science, 2019; COD 1550650). The relaxed volume is 1.6% larger. In the measured cell, the relaxed fractional coordinates put every atom within 0.14 Å of its measured place. One Na atom's 2 nearest Na in the measured crystal lie at a mean of 3.26 Å, and in the relaxed one the same atoms lie at a mean of 3.38 Å. Either the calculation or the measurement may be at fault, since published coordinates are often much less sure than the cell."], "notes_on_the_results": {"notes": ["Relaxed Na₂SrGeS₄: space group R3c, 48 atoms in the primitive cell, 23.53 Å³ per atom, 2.95 g/cm³", "Neighbours: Na1 has 6 S at 2.82 to 2.98 Å [NaS₆ octahedron, angles 78 to 100°]. Na2 has 6 S at 2.81 to 3.28 Å. Sr has 7 S at 3.00 to 3.23 Å. Ge has 4 S (2 at 2.25, 1 at 2.26 and 1 at 2.28 Å) [GeS₄ tetrahedron, angles 103 to 114°]. S1 has 1 Ge at 2.28 Å, 5 Na at 2.87 to 3.28 Å and 1 Sr at 3.23 Å. S2 has 1 Ge at 2.25 Å and 3 Sr (1 at 3.00, 1 at 3.01 and 1 at 3.05 Å). S3 has 1 Ge at 2.25 Å, 4 Na at 2.83 to 3.19 Å and 1 Sr at 3.18 Å. S4 has 1 Ge at 2.26 Å, 3 Na (1 at 2.81, 1 at 2.82 and 1 at 2.98 Å) and 2 Sr at 3.14 Å. The shortest Na–Na distance is 3.38 Å, Na–Ge 3.43 Å, Na–Sr 3.67 Å and Sr–Ge 3.68 Å.", "DFT ends in this structure both from the starting structure and from a learned potential's guess.", "Formation energy: −1.256 eV per atom, from bcc Na (space group Im-3m), fcc Sr (space group Fm-3m), Ge (space group Fd-3m) and orthorhombic S₈ (space group Fddd).", "Magnetism: no moments survive from a start with parallel spins.", "Band gap (rVV10): 2.29 eV, direct, at Γ."]}, "run_times": {"this_calculation": ["The learned potential PET-MAD, first guess at the structure, which DFT may not use (48 atoms): 16 s on 4 vCPUs (Intel Xeon).", "VASP, rVV10 single point, 3 runs (48 atoms): from 4.0 min (5 k-points, spin-polarised, light settings) to 7.2 min (20 k-points) on 32 vCPUs, summing to 16 min.", "The learned potential PET-OMat, finite-difference Hessian to precondition DFT's relaxation, 2 runs (48 atoms): 17 to 21 s each on 4 vCPUs (Intel Xeon).", "VASP, rVV10 relaxation, 2 runs (48 atoms): 13 min (4 k-points, 5 steps) and 16 min (5 k-points, 4 steps) on 32 vCPUs.", "VASP, rVV10 single point with band energies (48 atoms, 8 k-points, bands at 29 k-points): 13 min on 32 vCPUs (AMD EPYC).", "Together these used 31 vCPU-hours."]}}